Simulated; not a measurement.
{"formula": "CrNbMoO6", "space_group": "C2/c", "property": "relaxed structure and formation energy", "method": {"name": "r²SCAN+U (U = 1 eV on Cr and 2.7 eV on Mo)", "program": "dft", "known_error": "On oxides and halides with a U in our tests, it missed measured formation enthalpies by 0.03 eV per atom and volumes by 1% on average. Its competing phases and elements may have used any of our builds. Put on one zero, their energies agreed within 0.13 meV per atom in nine of ten, but about one magnetic run in fifty ended in another state."}, "notes": ["A learned potential took the relaxation's first steps, and DFT finished it. No distortion of lower symmetry was looked for, except any that an order of spins or orbitals brings, so the crystal may be unstable against one.", "The hull is built from a list of measured and predicted phases of these elements, in the same method. Most of those were relaxed by a learned potential and then loosely by DFT, which in a few left the potential's cell as it was.", "The energies of the metals with a U, and of O₂, F₂ and Cl₂, each have a shift that is fitted to measured formation enthalpies.", "A label such as O1 counts that element's sites, in the structure's order.", "Through its 6 O, Cr shares edges with 3 Nb, and corners with 6 Mo. Through its 6 O, Nb shares edges with 3 Cr, and corners with 6 Mo. Through its 6 O, Mo shares corners with 6 Cr and 6 Nb.", "The formation energy is relative to Cr's fitted energy, bcc Nb, Mo's fitted energy and O₂'s fitted energy.", "Our list of phases has no other structure of this formula, so none was compared.", "The gap in r²SCAN+U may be too narrow, but a U on Mo or W can also open a gap in a crystal that is really a metal.", "r²SCAN+U can choose the wrong magnetic order, or give one to a crystal that really has none.", "With a U, an order of the d orbitals can distort a crystal far more than it really does."], "caution": "Some of these results are doubtful; see the notes after them.", "structure": {"cell": {"a": 5.061, "b": 8.661, "c": 8.996, "beta": 91.12}, "sites": [["Cr", "4e", 0, 0.3322, 0.25], ["Nb", "4e", 0, 0.6622, 0.25], ["Mo", "4a", 0, 0, 0], ["O", "8f", 0.1603, 0.4975, 0.6308], ["O", "8f", 0.1623, 0.1644, 0.6323], ["O", "8f", 0.1636, 0.1686, 0.1294]], "relaxed_in": "r²SCAN+U (U = 1 eV on Cr and 2.7 eV on Mo)", "before_relaxation": {"source": "a calculated one from the Alexandria database", "space_group": "P-31c", "cell": {"a": 5.106, "c": 9.176}, "sites": [["Cr", "2c", "1/3", "2/3", 0.25], ["Nb", "2d", "2/3", "1/3", 0.25], ["Mo", "2b", 0, 0, 0], ["O", "12i", 0.0023, 0.3343, 0.6312]]}}, "values": {"formation_energy_eV_per_atom": -2.452, "energy_above_hull_meV_per_atom": 68, "band_gap_eV": 0.79, "gap_is_direct": false, "least_direct_gap_eV": 0.84, "density_g_per_cm3": 5.67, "volume_Å3_per_atom": 10.95, "magnetic_order": "ferromagnetic", "kind_of_order_is_decided_in_this_method": true, "net_moment_μB_per_formula_unit": 5.0, "dimensions_of_bonding": 3, "is_polar": false, "nearest_neighbours_Å": {"Nb–O": 1.94, "Cr–O": 1.98, "Mo–O": 2.02}, "neighbours": {"Cr": "6 O (2 at 1.98, 2 at 1.99 and 2 at 2.00 Å) [CrO₆ octahedron, angles 85 to 95°]", "Nb": "6 O (2 at 1.94, 2 at 2.00 and 2 at 2.02 Å) [NbO₆ octahedron, angles 84 to 95°]", "Mo": "6 O (2 at 2.02, 2 at 2.03 and 2 at 2.10 Å) [MoO₆ octahedron]", "O1": "1 Nb at 1.94 Å, 1 Cr at 2.00 Å and 1 Mo at 2.10 Å", "O2": "1 Cr at 1.99 Å, 1 Mo at 2.02 Å and 1 Nb at 2.02 Å", "O3": "1 Cr at 1.98 Å, 1 Nb at 2.00 Å and 1 Mo at 2.03 Å"}, "shortest_distances_of_other_pairs_Å": {"Cr–Nb": 2.86, "Nb–Mo": 3.63, "Cr–Mo": 3.65}, "lowest_mixture_of_other_formulas": [{"formula": "CrNbO4", "space_group": "C2/m", "share_of_atoms": 0.667, "formation_energy_eV_per_atom": -2.755, "structure_is_from": "Alexandria"}, {"formula": "MoO2", "space_group": "P4_2/mnm", "share_of_atoms": 0.333, "formation_energy_eV_per_atom": -2.052, "structure_is_from": "the Materials Project"}], "energy_above_that_mixture_meV_per_atom": 68}, "notes_on_the_results": {"notes": ["The crystal's relaxation began in space group P-31c with 18 atoms in the primitive cell, and didn't keep that symmetry.", "The gap depends on the magnetic order: on the k-points of the final runs in r²SCAN+U, an order with opposed spins at +2.7 meV per Cr or Mo atom has a gap about 0.4 eV wider than the given order's.", "Occupations of the d shells' natural orbitals, out of 1 for each spin, with U = 1 eV on Cr and 2.7 eV on Mo: Cr, majority 0.97 × 2, 0.96, 0.33 × 2 and minority 0.24, 0.23, 0.09 × 3; Mo, majority 0.97, 0.96, 0.36, 0.33, 0.32 and minority 0.31, 0.29, 0.19, 0.13, 0.12.", "The electrons with a U may settle in several states, and this is the lowest that a search found in this cell. The orbitals with a U have less symmetry than the starting structure, and the atoms were free to follow.", "The band gap is indirect, from the zone-boundary point k = (0, 1, 0) to Γ. Both edges of the gap belong to the majority spin. The least direct gap within one spin lies at the zone-boundary point k = (0, 1, 0). Here k is in the reciprocal axes of the conventional cell."]}, "run_times": {"relaxation_and_ground_state": ["The learned potential PET-OMat, first guess at the structure, which DFT may not use (18 atoms): 12 s on 4 vCPUs (AMD EPYC).", "r²SCAN+U single point, 10 runs: from 12 s (18 atoms, 48 k-points, spin-polarised) to 34 s (36 atoms, 16 k-points, spin-polarised, light settings) on 4 vCPUs (AMD EPYC), summing to 3.7 min.", "r²SCAN+U single point, 31 runs (spin-polarised): from 10 s (18 atoms, 96 k-points, light settings) to 86 s (72 atoms, 48 k-points, light settings) on 16 vCPUs (AMD EPYC), summing to 15 min.", "r²SCAN+U search for the lowest filling of the orbitals, 3 runs (spin-polarised, light settings): from 49 s (36 atoms, 12 k-points) to 2.3 min (18 atoms, 18 k-points) on 4 vCPUs (AMD EPYC), summing to 4.5 min.", "r²SCAN+U relaxation, 6 runs (spin-polarised): from 15 s (18 atoms, 144 k-points, 6 steps) to 58 s (36 atoms, 54 k-points, 7 steps) on 16 vCPUs (AMD EPYC), summing to 3.4 min.", "r²SCAN+U single point (18 atoms, 144 k-points, light settings): 17 s on 4 vCPUs (AMD EPYC).", "r²SCAN+U single point with band energies, 3 runs (18 atoms, 180 k-points, spin-polarised): from 18 s (bands at 33 k-points) to 25 s (bands at 204 k-points) on 16 vCPUs (AMD EPYC), summing to 62 s.", "Together these used 5.7 vCPU-hours."]}}